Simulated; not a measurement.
{"formula": "Y6O", "space_group": "Pnma", "property": "magnetic moments under pressure", "method": {"name": "r²SCAN, from cells of slightly less and more volume with the shape and atoms relaxed, at 0 K", "program": "dft", "known_error": "In our tests of r²SCAN on three strongly magnetic metals, the net moment's fall with pressure was within 12% of the measured one in two of them, but three times too small in YFe₂, and in 29 crystals whose d ln m/d ln V was 1 or more, another meta-GGA found no magnetic order in half, and typically differed by a factor of two in the rest."}, "caution": "The crystal's structure or ground state is in some doubt; see the notes after the results.", "structure": {"cell": {"a": 11.66, "b": 10.769, "c": 6.221}, "sites": [["Y", "4c", 0.0024, 0.25, 0.2279], ["Y", "4c", 0.2599, 0.25, 0.907], ["Y", "8d", -0.0001, 0.5916, 0.2517], ["Y", "8d", 0.2411, 0.5881, 0.9234], ["O", "4c", 0.3755, 0.25, 0.5873]], "relaxed_in": "r²SCAN", "starting_structure": "a calculated one from the Alexandria database"}, "values": {"log_moment_slope_with_log_volume": 1.35, "hydrostatic_bulk_modulus_GPa": 52.2}, "ground_state": {"method": "r²SCAN", "program": "dft", "energy_above_hull_meV_per_atom": 67, "magnetic_order": "antiferromagnetic"}, "notes_on_the_results": {"notes": ["With 2% less and more volume (steps of 0.02 in ln V), and the shape and atoms relaxed, in the same magnetic order, the pressure changes by +1.08 and −1.01 GPa, which is a bulk modulus of 52.2 GPa. Each 1% of volume changes a by 0.35%, b by 0.34% and c by 0.31%.", "The integral of the spin density's size, which is 0.46 μB per atom, changes by −2.65% when squeezed and by +2.74% when stretched, so d ln m/d ln V is 1.35.", "The remaining notes are on the crystal's structure and ground state.", "Only some starts reach its moments, and DFT often gives such a metal moments that the real one lacks, so this one's may not be real."]}, "run_times": {"this_property": ["r²SCAN relaxation in a fixed cell, 6 runs (28 atoms, 128 k-points, spin-polarised): from 4.8 min (3 steps) to 18 min (5 steps) on 16 vCPUs, summing to 70 min."]}}